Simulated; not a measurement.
{"formula": "CdZnSe2", "space_group": "I-42d", "property": "point defect", "of": {"defect": "interstitial Cd"}, "method": {"name": "r²SCAN+rVV10 supercell at one k-point, searched from several starting structures in PBEsol, corrected for its size, and set against HSE06's band edges", "program": "VASP 6.6.1, with our DFT code for the band edges and the permittivity, and pydefect 0.10.1 for the correction", "known_error": "This sort of defect wasn't checked systematically, but donors' levels deeper than 0.1 eV were 0.4 eV from measured ones on average, and anion vacancies' 0.6 eV; formation energies were 0.5 eV off for Schottky and Frenkel pairs, nearly all in halides, and a like calculation of neutral oxygen vacancies was 0.8 eV off."}, "notes": ["Charges from +2 to 0 were calculated, in a supercell of 48 atoms whose images lie 11.0 Å apart. There, at one mean-value k-point, away from Γ, VASP relaxed seven defect structures with PBEsol, and then, with r²SCAN+rVV10, the best at each charge that the defect held. A relaxation stops, often at its first step in the second functional, once it is predicted to gain under 4 meV more in the first or 8 meV in the second, and that gain is counted. One that runs out of steps may have up to 50 meV left. The size correction (after Kumagai and Oba) uses a static permittivity of 9.7.", "Each charge's spin was chosen at a k-point that splits degenerate levels, and in PBEsol unless another came close there, so a higher one may be the true one. Only its likeliest places were calculated, so a lower one may have been missed. Only the nearest neighbours are listed, so longer bonds may be left out.", "The remaining notes are on the crystal's structure and ground state.", "The gap in r²SCAN+rVV10 is typically 20 to 30% too narrow, by our tests."], "caution": "Some of these results are doubtful; see the notes after them.", "structure": {"cell": {"a": 5.895, "c": 11.604}, "sites": [["Cd", "4a", 0, 0, 0], ["Zn", "4b", 0, 0, 0.5], ["Se", "8d", 0.278, 0.25, 0.125]], "relaxed_in": "r²SCAN+rVV10", "starting_structure": "a calculated one from the Alexandria database"}, "values": {"host_band_gap_eV": 1.9, "stable_charges": [2, 1, 0], "further_charges_may_be_stable": true, "transition_levels": [{"charges": "+2/+1", "above_valence_band_eV": 1.69, "below_conduction_band_eV": 0.21}, {"charges": "+1/0", "above_valence_band_eV": null, "below_conduction_band_eV": null}], "formation_energy_with_fermi_level_at_valence_band_top_eV": {"+2": -0.55, "+1": 1.14, "0": null}, "formation_energy_with_fermi_level_in_mid_gap_eV": 1.35, "growth_for_these_energies": {"favours_the_defect": "most", "chemical_potentials_from_elements_at_0_K_eV": {"Cd": 0.0}, "in_equilibrium_with": ["elemental Cd"]}, "opposite_growth": {"chemical_potentials_from_elements_at_0_K_eV": {"Cd": -1.45}, "in_equilibrium_with": ["elemental Se", "solid CdSe from the Materials Project"], "adds_to_formation_energy_eV": 1.45}, "unpaired_electrons": {"+2": 0, "+1": 1}, "capture_of_a_carrier": {"charge_before": 1, "captures": "hole", "zero_phonon_line_eV": 1.69, "relaxation_energy_eV": 0.37, "mean_phonon_energy_meV": null, "huang_rhys_factor": null, "classical_barrier_to_nonradiative_capture_eV": null, "emission_peak_if_radiative_eV": 1.33, "emission_width_at_300_K_eV": 0.33}}, "ground_state": {"method": "r²SCAN+rVV10", "program": "our DFT code", "energy_above_hull_meV_per_atom": 4, "magnetic_order": "none"}, "notes_on_the_results": {"notes": ["Aligned by the mean electrostatic potential, HSE06's valence-band top lies 0.30 eV below r²SCAN+rVV10's, and its conduction-band bottom 0.25 eV above r²SCAN+rVV10's, whose gap is 1.35 eV with the supercell's settings. Unless it is said below, a deep level stays put while those edges move, so its depth changes by that edge's shift.", "The level (+1/0) isn't given: a further electron may well be held like the one before it, but this method can't show how deeply. It isn't known whether the defect can turn negative.", "At a charge of +2, it has 4 Se at 2.63 Å, 3 Cd at 3.03 to 3.13 Å and 3 Zn at 3.06 to 3.14 Å. At a charge of +1, with one unpaired electron and 32% of the atoms' spin on one Cd, it has 2 Zn at 2.74 Å, 2 Cd at 2.80 Å and 6 Se at 2.87 to 3.12 Å.", "These energies put the crystal 4 meV per atom above its competing phases of other formulas, which is within the functional's error, so it is taken as level with them, which narrows the chemical potentials' range or fixes them.", "At a charge of +1 the defect can capture a hole from the valence-band top, which frees 1.69 eV. The atoms then rearrange, by 51.5 amu^½ Å in mass-weighted distance, and give 0.37 eV to phonons, so the emission peaks at 1.33 eV. Of that relaxation, 0.13 eV is the correction for the cell's size, mostly for the ions' polarisation beyond it. The motion and its forces are only those within the cell. An atom moves by 1.5 Å or more, so that distance is too long if a like site lies nearer. By the forces that set off that motion, the phonons' mean energy is 18 meV, and so the Huang–Rhys factor is 20. That makes the band 0.19 eV wide at half its height in the cold, and 0.33 eV at 300 K. The two states' parabolas cross 1.2 eV up, which is the classical barrier to capture without light. Any error in HSE06's gap passes into these energies. One pair of parabolas doesn't describe so long a move, so the phonons' energy, the Huang–Rhys factor and the barrier can't be trusted. In our tests in GaN, this method's emission peaks were 0.15 to 0.9 eV too low.", "These further numbers aren't settled. By r²SCAN+rVV10's own states, at +2, +1 and 0, (+1/0) lies 0.05 eV inside the conduction band.", "These numbers aren't settled, and are only for information. With the Fermi level at the valence-band top, the formation energy came out at 3.02 eV or less at a charge of 0. A bound isn't a run's energy, but that of the next charge with a weakly bound carrier added.", "With the Fermi level less than 0.28 eV above the valence-band top its energy is below zero, so it would form until it had pushed the Fermi level back."]}, "run_times": {"this_property": ["Our DFT code, r²SCAN single point, 2 runs (8 atoms): 6 s (75 k-points) and 8 s (200 k-points) on 4 vCPUs (AMD EPYC).", "Our DFT code, r²SCAN single point with band energies, 3 runs (8 atoms): from 6 s (75 k-points, bands at 3 k-points) to 10 s (5×5×5 k-mesh, bands at 4 k-points) on 4 vCPUs (AMD EPYC), summing to 26 s.", "Our DFT code, HSE06 single point (8 atoms, 75 k-points): 26 s on 16 vCPUs (AMD EPYC).", "Our DFT code, r²SCAN DFPT Γ-point phonons, permittivity and Born charges with their ground state (8 atoms, 147 k-points, further k-points of its own for the field's response): 54 s on 16 vCPUs (AMD EPYC).", "pydefect, finite-size charge corrections, 9 runs: 2 to 3 s each on 4 vCPUs (AMD EPYC), summing to 19 s.", "Its runs, timed or not, include those on the perfect crystal, and any on an element, but not those behind its hull of competing phases."]}}